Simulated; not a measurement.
{"formula": "Ba2Mg4AgIn3", "space_group": "P-4m2", "property": "Bader charges", "method": {"name": "r²SCAN, with Bader's analysis of the density", "program": "our DFT code", "known_error": "In our tests on over 100 crystals, our DFT code's and VASP's mean charges of an element differed by 0.01 e in the median, and by about 0.3 e at most, in perchlorates, where our DFT code's match a calculation with all the electrons."}, "notes": ["Sites are numbered by element in the order of the structure's list, and are given only where an element's atoms differ by 0.05 e or more.", "A Bader charge is not an oxidation state: in a salt it's usually smaller, and in an alloy it also counts how the atoms share the space.", "Our own script averages the atoms' charges, and gives any maximum of the density on a bond between two like atoms of a non-metal or metalloid to those atoms.", "Electrons between the atoms, as in an electride, count as an atom's unless the density has a maximum there."], "values": {"mean_charges_e": {"Ba": 1.22, "Mg": 1.27, "Ag": -1.24, "In": -2.1}, "charges_of_unlike_sites_e": {"In1": -1.59, "In2": -2.35}, "mean_basin_volumes_Å3": {"Ba": 30.9, "Mg": 10.5, "Ag": 36.1, "In": 50.9}}, "structure": {"cell": {"a": 4.994, "c": 11.733}, "sites": [["Ba", "2g", 0, 0.5, 0.2549], ["Mg", "1a", 0, 0, 0], ["Mg", "1b", 0.5, 0.5, 0], ["Mg", "2g", 0, 0.5, 0.6165], ["Ag", "1c", 0.5, 0.5, 0.5], ["In", "1d", 0, 0, 0.5], ["In", "2g", 0, 0.5, 0.8628]], "relaxed_in": "r²SCAN", "starting_structure": "a calculated one from the Alexandria database"}, "ground_state": {"method": "r²SCAN", "program": "our DFT code", "energy_above_hull_meV_per_atom": 62, "magnetic_order": "none"}, "run_times": {"this_property": ["Our DFT code, r²SCAN single point with Bader charges (10 atoms, 294 k-points): 27 s on 4 vCPUs (AMD EPYC)."]}}